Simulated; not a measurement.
{"property": "capture of carriers at a defect's level", "host": "α-Al₂O₃", "formula": "Al2O3", "space_group": "R-3c", "defect": "La on a site of Al next to an interstitial Cu", "symbol": "La_Al–Cu_i", "level": "(+1/0)", "method": "Every value is calculated by DFT, and not measured, in our plane-wave PAW DFT code. Each is under its method's name: the screened hybrid HSE06; DD-r²SCAN, which is r²SCAN with a share of 1/ε∞ = 0.322 of unscreened exact exchange; the middle-range hybrid HISS; or plain r²SCAN, whose gap is too narrow. The cell has 190 sites, on r²SCAN's lattice, with one mean-value k-point and smooth cutoffs centred on 510 eV (HSE06 and HISS) and 540 eV (DD-r²SCAN and r²SCAN). Each charge's start came from a search of many sites, shapes and spins in r²SCAN and HSE06, on an earlier build. HSE06 relaxed those starts. To find two states that a downhill path joins, one charge's structure is then given the other charge and relaxed. Each method relaxed both states at those spins, and followed each along the line through the minima, with closed shells kept unpolarised. Lower electronic states were searched for at both minima's structures, and not at the other points. The points take a looser SCF tolerance than the default, which moved a test's energy by under 0.2 meV. Where the carrier leaves its orbital on the defect, the difference of the two curves is extended as a straight line. Levels have Kumagai and Oba's correction (Phys. Rev. B 89, 195205), and count from that method's own band edges. The ions beyond the cell are added, as a second vibration that a point charge displaces, to the relaxation energies, Huang–Rhys factors, light, barriers and cross-sections. Cross-sections follow Alkauskas, Yan and Van de Walle (Phys. Rev. B 90, 075202), on each method's anharmonic curves. All take HSE06's electron–phonon coupling with the bands within 26 meV of the edge, uncorrected for the cell's charge, and a point charge's Sommerfeld factor at HSE06's harmonic mean mass. That analysis is by our own code. There is no spin–orbit coupling, dispersion term, vibrational entropy or narrowing of the gap by vibrations.", "lab_check": {"result": "This kind missed most of the marks that were set before it was compared with measurements. Only its levels passed. The figures are HSE06's, mostly for Si, Ge and GaN, and no gate oxide or silicon nitride was checked.", "levels": "Passed in HSE06 and DD-r²SCAN, and missed in the other two. 55 of 57 were found, and missed by 0.13 eV on average (10% of the gap), and by up to 0.67. DD-r²SCAN's missed by 0.13, HISS's by 0.18 and r²SCAN's by 0.28. Differences within a host missed by 0.14 eV, which is 90% of their mean size, though those over 0.2 eV had the right sign in 93% of pairs. The only three in oxides (Ga₂O₃ and ZnO) were all about 0.4 eV too shallow (34 to 71% of their depth). HSE06's gaps of GaN and AlN are 8% too narrow, and the other hybrids' 5 to 16% too wide. Oxides' gaps may be further off.", "relaxation_energies": "Missed. 20 were too large by 0.17 eV on average (53% of the measured mean), as an offset and not a factor, and the other hybrids' were larger still. In GaN about 0.07 eV of that comes from how the measured ones are defined. Changes within a host were good to 28%, and those over 0.1 eV had the right sign in 96% of pairs. Ten phonon energies were 37% too low, largely as they leave out the ions beyond the cell.", "light": "Missed. All 16 energies were too low, by 0.45 eV on average (17%; DD-r²SCAN's missed by 12% and HISS's by 11%) and by up to 1.3 in ZnO, though changes over 0.2 eV within a host all had the right sign. Ten widths in GaN were within 11% on average, but their order was unreliable.", "cross_sections": "Missed badly. 30 of 44 got a value. The 16 that release under three times their relaxation energy were off by a median factor of 10, and by up to 10⁵. The other 14 were off by a median factor of about 6,000, and by up to 10¹⁰ or more, nearly all too low, as were all 7 at attractive centres.", "barriers": "Missed. The cross-sections' own had a value for only 11, which missed by 0.02 eV on average, or as much as their size. Of the 16 classical barriers on the curves, 8 were under 0.1 eV, and the rest were 0.12 to 2.3 eV. So a high barrier or a small cross-section here doesn't show that the real capture is slow."}, "known_error": "A random sample, of 69 levels of 25 defects, was repeated in HSE06 in a cell about twice as large, at one k-point. In gaps over 2 eV the levels moved by 0.3% of the gap on average, the relaxation energies by 1.5% of their mean and the barriers by 5% of theirs. In narrower gaps those were 1.3%, 7% and 27%, the last mostly in a few cases. Cross-sections typically moved under twofold, but at worst by over 10⁵ (in Ge). By the later, fuller set of those repeats, about one in nine distances between the minima, and one in seven Huang–Rhys factors, moved by 10% or more. Searching 26 crossings in all coordinates changed their barriers by about 20% of their mean, and lowered 5 by over 0.1 eV. In a small cell, VASP's HSE06 repeated 172 sums of the two relaxation energies to 0.3% of their mean in the wider gaps, and to 0.5% in the narrower. In one more it ended in another electronic state, and was 55% higher. A barrier that rests on an extended curve is rough. Searching 61 defects again, with three times the random moves, found a lower state at 7 of their 183 stable charges (4%).", "definitions": "Q is the mass-weighted distance along the straight line from the higher charge's minimum (x = 0) to the lower's (x = 1). A charge's relaxation energy is its energy at the other's structure above its own minimum. Its phonon energy is from the cell's curvature along Q about that minimum, and its Huang–Rhys factor counts the phonons in its relaxation. A barrier on the curves is the least classical energy at which the two states meet, with the carrier at its band's edge. Tunnelling or a crossing off the line can make a real activation energy far lower, and a repulsive centre's field adds to it. Marcus's is (released − λ)²/4λ, for the mean relaxation energy λ, where the two are within twofold. A capture is inverted if it releases more than the final charge's relaxation energy. Light's energies are vertical ones, between the level and that band's edge. They're given where they lie in the gap and both charges keep the carrier on the defect, and don't show that it glows. A width is at half height, for a Gaussian. It takes one vibration along the line for all those in the cell, and so is narrower than they would give wherever soft and stiff ones both take part. A cross-section is for direct capture by many phonons alone, into one final structure, and is the coefficient over √(3kT/m), with the density-of-states mass. It leaves out capture through excited or hydrogen-like states, other vibrations, Auger capture and light, so a real one can be far larger. The carrier is taken to be in its band, though many oxides trap holes by themselves. A host's atom between the sites, with an empty site beside it, has sometimes just swung aside by about 1 Å, with its bonds whole. A small v is a vacancy.", "notes_with_values_in_HSE06_unless_they_name_another_method": ["Some of these results are doubtful; see the notes after them."], "band_gap_eV": {"HSE06": 8.11, "DD-r²SCAN": 10.15, "HISS": 9.45, "r²SCAN": 7.15}, "level_above_valence_band_eV": {"HSE06": 7.6, "DD-r²SCAN": 8.74, "HISS": 8.4, "r²SCAN": 6.75}, "distance_between_the_minima_u½Å": {"HSE06": 2.84, "DD-r²SCAN": 3.06, "HISS": 3.05, "r²SCAN": 2.69}, "longest_move_of_an_atom_Å": {"HSE06": 0.25, "DD-r²SCAN": 0.26, "HISS": 0.26, "r²SCAN": 0.23}, "part_of_each_relaxation_energy_from_ions_beyond_the_cell_eV": 0.39, "states": [{"charge": 1, "net_spin_μB": 0, "structure_in_HSE06": "One Cu lies between the sites, with 6 O at 2.02 to 2.11 Å and 2 Al at 2.18 to 2.26 Å. One La lies 0.67 Å from a 6-fold site of Al, with 9 O at 2.13 to 2.73 Å. Those two atoms are 5.12 Å apart.", "relaxation_energy_eV": {"HSE06": 1.74, "DD-r²SCAN": 1.9, "HISS": 1.92, "r²SCAN": 1.62}, "phonon_energy_meV": {"HSE06": 38, "DD-r²SCAN": 38, "HISS": 38, "r²SCAN": 38}, "Huang_Rhys_factor": {"HSE06": 39.0, "DD-r²SCAN": 44.0, "HISS": 44.0, "r²SCAN": 36.0}}, {"charge": 0, "net_spin_μB": 1, "structure_in_HSE06": "One Cu lies between the sites, with 6 O at 2.11 to 2.21 Å and 2 Al at 2.13 to 2.37 Å. One La lies 0.74 Å from a 6-fold site of Al, with 9 O at 2.13 to 2.68 Å. Those two atoms are 4.99 Å apart. Of the host's other atoms, these have drawn apart: Al–O from 1.86 to 2.42 Å, Al–O from 1.86 to 2.42 Å and Al–O from 1.86 to 2.41 Å.", "relaxation_is_a_rough_one_from_an_extended_curve_in": "HSE06, DD-r²SCAN, HISS and r²SCAN", "relaxation_energy_eV": {"HSE06": 1.53, "DD-r²SCAN": 2.08, "HISS": 2.12, "r²SCAN": 1.25}, "phonon_energy_meV": {"HSE06": 40, "DD-r²SCAN": 42, "HISS": 42, "r²SCAN": 38}, "Huang_Rhys_factor": {"HSE06": 32.0, "DD-r²SCAN": 44.0, "HISS": 44.0, "r²SCAN": 26.0}}], "electron_capture": {"reaction": "La_Al–Cu_i(+1) + e⁻ → La_Al–Cu_i(0)", "centre": "attractive", "energy_released_eV": {"HSE06": 0.51, "DD-r²SCAN": 1.41, "HISS": 1.05, "r²SCAN": 0.4}, "barrier_rests_on_an_extended_curve_in": "HSE06, DD-r²SCAN, HISS and r²SCAN", "barrier_on_the_curves_eV": {"DD-r²SCAN": 0.06}, "Marcus's_barrier_eV": {"HSE06": 0.19, "DD-r²SCAN": 0.04, "HISS": 0.12, "r²SCAN": 0.19}, "absorbed_light_that_frees_the_carrier_eV": {"HSE06": 2.25, "DD-r²SCAN": 3.3, "HISS": 2.97, "r²SCAN": 2.02}, "doubts_on_the_cross_section": "An attractive centre often captures much faster through its hydrogen-like states. A value over 1.1e-13 cm² passes what s-wave scattering allows at 300 K, so it only shows that the capture is very fast.", "direct_multiphonon_cross_section_at_300_K_cm²": {"HSE06": 7.7e-15, "DD-r²SCAN": 7.2e-13, "HISS": 4.2e-14, "r²SCAN": 1.9e-14}, "its_range_among_the_hybrids_in_decades": 2.0, "in_HSE06": {"coupling_eV_per_u½Å": 0.24, "coupling_taken_at": "La_Al–Cu_i(0)", "Sommerfeld_factor_at_300_K": 10.0, "coefficient_at_300_K_cm³_per_s": 1.5e-07, "cross_section_cm²": {"150 K": 1.5e-15, "450 K": 2e-14}, "its_activation_energy_near_300_K_eV": 0.07}}, "hole_capture": {"reaction": "La_Al–Cu_i(0) + h⁺ → La_Al–Cu_i(+1)", "centre": "neutral", "energy_released_eV": {"HSE06": 7.6, "DD-r²SCAN": 8.74, "HISS": 8.4, "r²SCAN": 6.75}, "barrier_on_the_curves_eV": {"HSE06": "over 2.5", "DD-r²SCAN": "over 2.5", "HISS": "over 2.5", "r²SCAN": "over 2.5"}, "Marcus's_barrier_eV": {"HSE06": "over 2.5", "DD-r²SCAN": "over 2.5", "HISS": "over 2.5", "r²SCAN": "over 2.5"}, "emitted_light_eV": {"HSE06": 5.86, "DD-r²SCAN": 6.84, "HISS": 6.48, "r²SCAN": 5.13}, "its_width_at_0_K_eV": {"HSE06": 0.71, "DD-r²SCAN": 0.71, "HISS": 0.72, "r²SCAN": 0.7}, "doubts_on_the_cross_section": "In HSE06 the capture releases over three times its relaxation energy, where one vibration gives far too little, and other routes usually take over.", "direct_multiphonon_cross_section_at_300_K_cm²": {"HSE06": "under 1e-24", "DD-r²SCAN": "under 1e-24", "HISS": "under 1e-24", "r²SCAN": "under 1e-24"}, "in_HSE06": {"coupling_eV_per_u½Å": 0.027, "coupling_taken_at": "La_Al–Cu_i(0)", "Sommerfeld_factor_at_300_K": 1.0}}, "agreement_between_methods": {"the_level_lies": {"in the gap's upper half": "HSE06, DD-r²SCAN, HISS and r²SCAN"}, "the_lower_barrier_on_the_curves_is": {"the electron's": "HSE06, DD-r²SCAN, HISS and r²SCAN"}, "the_electron's_capture_is": {"not inverted": "HSE06, DD-r²SCAN, HISS and r²SCAN"}, "the_hole's_capture_is": {"inverted": "HSE06, DD-r²SCAN, HISS and r²SCAN"}, "range_of_λ_among_the_hybrids_as_percent_of_its_mean": 21}, "atoms_in_HSE06": {"orbital_that_takes_the_carrier": "By Löwdin's projections at x = 0.5 and one k-point, which can make like atoms differ, it has 27% on Al1 (mostly s), 11% on Cu1 (mostly s), 7% on O2 (mostly p), 7% on O3 (mostly p) and 7% on O1 (mostly p), and 10% on the half of the atoms that is furthest from the defect.", "bonds_and_near_distances_that_change_most_Å_from_+1_to_0": ["Al1–O3 2.100 → 2.416", "Al1–O1 2.100 → 2.415", "Al1–O2 2.100 → 2.415", "O3–Al4 2.010 → 1.865", "O1–Al3 2.010 → 1.865", "Al5–O2 2.010 → 1.865"], "columns": "atom | place at x = 0, in Å from the defect's middle | move to x = 1, in Å | moments at x = 0 and 1, in μB | Bader charges likewise", "nearest_atoms": ["Cu1 | 0.00 0.00 2.56 | 0.00 0.00 -0.19 | 0.00 0.23 | 0.55 0.14", "La1 | 0.00 0.00 -2.56 | 0.00 0.00 -0.06 | 0.00 0.01 | 2.09 2.07", "O1 | 1.74 -0.10 1.55 | 0.23 -0.03 0.08 | 0.00 0.10 | -1.66 -1.68", "O2 | -0.95 -1.46 1.55 | -0.14 -0.18 0.07 | 0.00 0.10 | -1.66 -1.68", "O3 | -0.79 1.56 1.55 | -0.09 0.22 0.08 | 0.00 0.10 | -1.66 -1.68", "O4 | 0.77 -1.49 3.84 | -0.01 0.01 -0.01 | 0.00 0.00 | -1.69 -1.70", "O5 | 0.91 1.41 3.84 | 0.00 -0.02 -0.01 | 0.00 0.00 | -1.69 -1.70", "O6 | -1.68 0.08 3.84 | 0.01 0.01 -0.01 | 0.00 0.00 | -1.69 -1.70", "O7 | -1.15 1.79 -2.74 | 0.00 0.00 0.00 | 0.00 0.00 | -1.63 -1.63", "O8 | 2.12 0.10 -2.74 | 0.00 0.00 0.00 | 0.00 0.00 | -1.63 -1.63", "O9 | -0.98 -1.89 -2.74 | 0.00 0.00 0.00 | 0.00 0.00 | -1.63 -1.63", "Al1 | 0.00 0.00 0.38 | 0.00 0.00 -0.14 | 0.00 0.24 | 2.56 2.34", "Al2 | 0.00 0.00 4.82 | 0.00 0.00 -0.07 | 0.00 0.00 | 2.58 2.58", "Al3 | 2.42 -1.39 2.93 | 0.02 0.02 0.01 | 0.00 0.01 | 2.59 2.59", "Al4 | -0.01 2.79 2.93 | -0.03 0.01 0.01 | 0.00 0.01 | 2.59 2.59", "Al5 | -2.42 -1.40 2.93 | 0.01 -0.03 0.01 | 0.00 0.01 | 2.59 2.59"]}, "curves_in_HSE06": {"columns": "x | Q in u½Å | the cell's energy in eV above its own minimum, of La_Al–Cu_i(+1) | of La_Al–Cu_i(0). Brackets mark a point that the curve leaves out, as one charge's electrons are changing their state there or before it, and a dash one that wasn't obtained.", "points": ["-1.17 | -3.33 | 2.660 | (3.262)", "-0.91 | -2.59 | 1.447 | (2.063)", "-0.63 | -1.79 | 0.632 | (1.255)", "-0.32 | -0.92 | 0.153 | (0.769)", "0.00 | 0.00 | 0.000 | (0.568)", "0.25 | 0.71 | 0.086 | (0.499)", "0.50 | 1.42 | 0.337 | 0.317", "0.75 | 2.13 | 0.755 | 0.093", "1.00 | 2.84 | 1.344 | 0.000", "1.32 | 3.74 | 2.337 | 0.164", "1.60 | 4.55 | 3.481 | 0.605", "1.91 | 5.42 | 4.975 | 1.400", "2.23 | 6.35 | 6.842 | 2.597"]}, "host_crystal": {"primitive_cell_Å": ["-4.7596 0.0000 0.0000", "2.3798 -4.1219 0.0000", "-2.3798 1.3740 4.3321"], "supercell_matrix": [[-2, -3, -1], [0, 2, -1], [3, 0, -1]], "nearest_image_Å": 12.7, "means_over_directions_in_r²SCAN": {"optical_permittivity": 3.1, "static_permittivity": 10.1, "mean_longitudinal_optical_phonon_meV": 108}, "masses_of_one_band_and_valley_in_HSE06": {"electron": {"density_of_states": 0.38, "harmonic_mean": 0.38}, "hole": {"density_of_states": 2.1, "harmonic_mean": 0.9}}}, "notes_on_the_results": {"notes_with_values_in_HSE06_unless_they_name_another_method": ["In La_Al–Cu_i(+1) the parts have moved apart.", "This La_Al–Cu_i(0) lies 0.28 eV above the lowest that was found at that charge, and so is metastable. The level between the two charges' lowest states is at 7.32 eV from the valence band's edge.", "In La_Al–Cu_i(0) the parts have moved apart."]}, "run_times": ["HSE06 relaxation and search for lower electronic states in our DFT code, 4 runs (191 atoms): 19 to 52 s each on one H100.", "HSE06 in our DFT code: both charges' relaxations, the points of both curves, and the searches for lower electronic states (191 atoms): 243 s on one H100.", "HSE06 relaxation of the perfect supercell, and band edges in the primitive cell, in our DFT code (190 atoms): 22 s on one H200.", "HSE06 electron–phonon couplings with the band edges in our DFT code (191 atoms): 80 s on one H100.", "DD-r²SCAN in our DFT code: both charges' relaxations, the points of both curves, and the searches for lower electronic states (191 atoms): 195 s on one H100.", "DD-r²SCAN relaxation of the perfect supercell, and band edges in the primitive cell, in our DFT code (190 atoms): 14 s on one H200.", "HISS in our DFT code: both charges' relaxations, the points of both curves, and the searches for lower electronic states (191 atoms): 255 s on one H100.", "HISS relaxation of the perfect supercell, and band edges in the primitive cell, in our DFT code (190 atoms): 28 s on one H200.", "r²SCAN in our DFT code: both charges' relaxations, the points of both curves, and the searches for lower electronic states (191 atoms): 859 s on 32 vCPUs (Intel Xeon Platinum 8488C).", "r²SCAN relaxation of the perfect supercell, and band edges in the primitive cell, in our DFT code (190 atoms): 12 s on 32 vCPUs (AMD EPYC)."]}